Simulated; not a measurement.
{"formula": "AgB4O6F", "space_group": "C2", "property": "band gap under pressure", "method": {"name": "r²SCAN, from cells of slightly less and more volume with the shape and atoms relaxed, at 0 K", "program": "dft", "known_error": "In our tests of r²SCAN on nine mostly stiff crystals without moments, the gap's dE/d ln V was on average 1.0 eV from the measured one and its dE/dP 7 meV per GPa, though a soft crystal's error per GPa can be many times that."}, "notes": ["The remaining notes are on the crystal's structure and ground state.", "r²SCAN puts Cu's and Ag's filled d levels too high, so such a compound's gap is typically 0.8 to 1.5 eV too narrow, and can close."], "caution": "Some of these results are doubtful; see the notes after them.", "structure": {"cell": {"a": 11.402, "b": 6.558, "c": 7.847, "beta": 109.31}, "sites": [["Ag", "4c", 0.1473, 0, 0.2229], ["B", "4c", 0.0604, 0.3124, 0.8246], ["B", "4c", 0.0968, 0.6654, 0.7868], ["B", "4c", 0.12, 0.5416, 0.2919], ["B", "4c", 0.1935, 0.0142, 0.8103], ["O", "4c", 0.0259, 0.7049, 0.2621], ["O", "4c", 0.0622, 0.3484, 0.2103], ["O", "4c", 0.0995, 0.1132, 0.8526], ["O", "4c", 0.1419, 0.468, 0.8283], ["O", "4c", 0.1873, 0.8058, 0.7982], ["O", "4c", 0.2127, 0.617, 0.2182], ["F", "4c", 0.1742, 0.5094, 0.4796]], "relaxed_in": "r²SCAN", "starting_structure": "a guess, made by putting other elements into another crystal's structure, and relaxing or resizing it with learned potentials"}, "values": {"gap_slope_with_pressure_meV_per_GPa": null, "gap_slope_with_log_volume_eV": 0.0, "least_direct_gap_slope_with_log_volume_eV": 0.0, "hydrostatic_bulk_modulus_GPa": null}, "ground_state": {"method": "r²SCAN", "program": "dft", "energy_above_hull_meV_per_atom": 1, "band_gap_eV": 4.01, "magnetic_order": "none"}, "notes_on_the_results": {"notes": ["With 2% less and more volume (steps of 0.02 in ln V), and the shape and atoms relaxed, the pressure changes by +0.58 and −0.48 GPa, which is a bulk modulus of 26.5 GPa. Each 1% of volume changes a by 0.13%, b by 0.10% and c by 0.91%, and the angles too. Since layers, chains and molecules are too easily squeezed without dispersion forces, that modulus can't be trusted, and nor can a slope per GPa, so neither counts as a result.", "The r²SCAN gap changes by +1 meV when squeezed and by +1 meV when stretched, so dE/d ln V is 0.00 eV and dE/dP is 0.0 meV per GPa. The two sides differ, so that slope is rough.", "The gap stays direct, so the least direct gap has nearly the same slope.", "A slope of under 1 eV in the volume is within the method's error, so even its sign is unsure."]}, "run_times": {"this_property": ["r²SCAN relaxation in a fixed cell, 9 runs (24 atoms, 144 k-points): from 22 s (2 steps) to 57 s (6 steps) on 16 vCPUs (AMD EPYC), summing to 6.4 min.", "r²SCAN single point with band energies, 3 runs (24 atoms, bands at 51 k-points): from 9 s (30 k-points) to 13 s (36 k-points) on 16 vCPUs (AMD EPYC), summing to 34 s.", "Together these used 1.9 vCPU-hours."]}}